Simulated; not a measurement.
{"formula": "LaMg2Pd9", "space_group": "P4/mmm", "property": "electric field gradients and quadrupole couplings", "method": {"name": "r²SCAN", "program": "our DFT code", "known_error": "In our tests on 74 crystals, 83 quadrupole couplings of various elements lay typically 10% from the measured ones, and within 25% four times in five, though small ones can be far off."}, "notes": ["The gradients are for atoms at rest. Vzz is the tensor's principal value of largest size. A coupling is the size of eQVzz/h, for the isotope's tabulated quadrupole moment Q (Stone, IAEA, INDC(NDS)-0833, 2021). A site's number counts its element's sites in the structure's order."], "caution": "Some of these results are doubtful; see the notes after them.", "structure": {"cell": {"a": 4.098, "c": 11.692}, "sites": [["La", "1a", 0, 0, 0], ["Mg", "2g", 0, 0, 0.3433], ["Pd", "1c", 0.5, 0.5, 0], ["Pd", "2e", 0, 0.5, 0.5], ["Pd", "2h", 0.5, 0.5, 0.3421], ["Pd", "4i", 0, 0.5, 0.1841]], "relaxed_in": "r²SCAN", "starting_structure": "a calculated one from the Alexandria database"}, "values": {"sites": {"La": {"Vzz_1e21_V_per_m2": -3.62, "asymmetry": 0.0, "Vzz_axis": "along c", "isotope": "139La", "quadrupole_coupling_size_MHz": 18.0, "highest_NQR_line_MHz": 3.86}, "Mg": {"Vzz_1e21_V_per_m2": -0.16, "asymmetry": 0.0, "isotope": "25Mg", "quadrupole_coupling_size_MHz": 0.757, "highest_NQR_line_MHz": 0.227}, "Pd1": {"Vzz_1e21_V_per_m2": -16.0, "asymmetry": 0.0, "isotope": "105Pd", "quadrupole_coupling_size_MHz": 255, "highest_NQR_line_MHz": 76.5}, "Pd2": {"Vzz_1e21_V_per_m2": -5.0, "asymmetry": 0.54, "isotope": "105Pd", "quadrupole_coupling_size_MHz": 79.9, "highest_NQR_line_MHz": 22.8}, "Pd3": {"Vzz_1e21_V_per_m2": -1.88, "asymmetry": 0.0, "isotope": "105Pd", "quadrupole_coupling_size_MHz": 30.1, "highest_NQR_line_MHz": 9.02}, "Pd4": {"Vzz_1e21_V_per_m2": -9.07, "asymmetry": 0.34, "isotope": "105Pd", "quadrupole_coupling_size_MHz": 145, "highest_NQR_line_MHz": 42.5}}}, "ground_state": {"method": "r²SCAN", "program": "our DFT code", "energy_above_hull_meV_per_atom": 30, "magnetic_order": "none"}, "notes_on_the_results": {"notes": ["The gradient at Pd1, Pd2, Pd3 and Pd4 is what is left of large parts that cancel. In our repeats of gradients over 0.3 × 10²¹ V/m² that passed our other checks, our DFT code's and VASP's sizes differed by over a quarter at 3 of 36 sites of Pd and 12 of 55 of Pt.", "At Mg, Pd1, Pd2, Pd3 and Pd4, a coarser mesh of k-points may change the gradient by up to a quarter, or by 0.04 × 10²¹ V/m² where it is small.", "The remaining notes are on the crystal's structure and ground state.", "Learned potentials relaxed some other structures of this formula and put them higher, and DFT didn't calculate them, so one may still be lower."]}, "run_times": {"this_property": ["Our DFT code, r²SCAN single point with electric field gradients (12 atoms, 968 k-points): 12 s on 16 vCPUs (AMD EPYC).", "Our DFT code, r²SCAN single point with electric field gradients (12 atoms, 432 k-points): 23 s on 4 vCPUs (AMD EPYC).", "Together these used 4.7 vCPU-minutes."]}}